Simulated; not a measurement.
{"material": "amorphous Y₂O₃ on GaN", "family": "amorphous insulators on GaN and silicon carbide", "design": {"channel": "GaN", "host": "Y", "guest": null, "share": 0.1, "nitrogen": 0}, "what": "one periodic stack of amorphous Y₂O₃ and GaN(0001), with two interfaces", "formula": "Ga120Y42H18N120O72", "method": "Quenched from the melt with the learned potential PET-MAD, and partly relaxed in r²SCAN with the channel's inner planes held. The barriers use this stack's line-up, HSE06 edges for the channel, and dielectric-dependent PBE0 edges for the vibrating glass. The channel is two mirrored halves, whose backs are capped with hydrogen and face each other across a gap.", "check_against_measurements": {"summary": "Barriers for holes were compared with 18 photoemission values from three groups, mostly of simple oxides on GaN. A change of insulator within one group's values was 0.63 eV off, against 1.03 eV for predicting no change, but among the metal oxides alone it was hardly better than predicting no change. Barriers for electrons failed the same check (1.6 eV off, no better than no change), and oxynitrides, the interface's own dipole and the other properties are unchecked.", "properties": {"barrier for holes": {"bar": "missed, with an error in a change of 0.63 eV, where 0.5 was allowed and predicting no change gives 1.03", "least_change_taken_as_resolved": "0.65 eV"}}, "failed": {"barrier for electrons": "an error in a change of 1.63 eV, against a bar of 0.50 and 1.60 for predicting no change"}}, "caveats": ["The hybrid's gaps of these glasses can miss those of real films by about 2 eV either way. Silica's is 9.9 eV against a measured 8.9 (Afanas'ev and Stesmans, 2000), and MgO's barriers on GaN are 2.3 eV for holes and 0.1 for electrons, against a measured 1.2 and 2.8 (Supardan and colleagues, 2019)."], "caution": "Some of these results are doubtful; see the notes after them.", "quench_ps": 14.1, "barriers_ev": {"electrons": 1.351, "holes": 0.956}, "r2scan_gap_at_one_k_point_ev": 2.173, "largest_force_left_ev_angstrom": 0.095, "structure_from_learned_potential": {"lattice_angstrom": [[9.567, 5.524, 0.0], [-9.567, 5.524, 0.0], [0.0, 0.0, 48.257]], "sites_fractional": [["Ga", 0.0042, 0.506, 0.5818], ["Ga", 0.1569, 0.8356, 0.5836], ["Ga", 0.9996, 0.0093, 0.5786], ["Ga", 0.172, 0.3356, 0.5814], ["Ga", 0.3298, 0.6709, 0.5823], ["Ga", 0.3349, 0.1691, 0.5817], ["Ga", 0.4974, 0.5018, 0.5825], ["Ga", 0.6691, 0.8385, 0.5835], ["Ga", 0.4971, 0.0044, 0.5829], ["Ga", 0.6679, 0.3394, 0.5826], ["Ga", 0.8321, 0.6666, 0.5718], ["Ga", 0.8388, 0.1783, 0.5844], ["N", 0.1659, 0.6743, 0.5683], ["N", 0.3283, 0.9982, 0.5689], ["N", 0.1701, 0.17, 0.5668], ["N", 0.3348, 0.5066, 0.5682], ["N", 0.502, 0.8368, 0.5697], ["N", 0.5014, 0.3381, 0.5682], ["N", 0.6657, 0.6711, 0.5686], ["N", 0.8289, 0.0061, 0.5685], ["N", 0.6671, 0.1716, 0.5696], ["N", 0.8359, 0.5014, 0.567], ["N", 0.9965, 0.8375, 0.5669], ["N", 0.0041, 0.3386, 0.5686], ["Ga", 0.1669, 0.6679, 0.5281], ["Ga", 0.3329, 0.9997, 0.5284], ["Ga", 0.1683, 0.1681, 0.5271], ["Ga", 0.333, 0.5009, 0.528], ["Ga", 0.5, 0.8339, 0.5286], ["Ga", 0.5001, 0.3337, 0.5281], ["Ga", 0.6635, 0.6673, 0.5269], ["Ga", 0.8316, 0.0011, 0.528], ["Ga", 0.6669, 0.1668, 0.5288], ["Ga", 0.8336, 0.497, 0.5264], ["Ga", 0.0028, 0.836, 0.5262], ["Ga", 0.0003, 0.3332, 0.5282], ["N", 0.0, 0.5, 0.5143], ["N", 0.1667, 0.8333, 0.5143], ["N", 0.0, 0.0, 0.5143], ["N", 0.1667, 0.3333, 0.5143], ["N", 0.3333, 0.6667, 0.5143], ["N", 0.3333, 0.1667, 0.5143], ["N", 0.5, 0.5, 0.5143], ["N", 0.6667, 0.8333, 0.5143], ["N", 0.5, 0.0, 0.5143], ["N", 0.6667, 0.3333, 0.5143], ["N", 0.8333, 0.6667, 0.5143], ["N", 0.8333, 0.1667, 0.5143], ["Ga", 0.0, 0.5, 0.4738], ["Ga", 0.1667, 0.8333, 0.4738], ["Ga", 0.0, 0.0, 0.4738], ["Ga", 0.1667, 0.3333, 0.4738], ["Ga", 0.3333, 0.6667, 0.4738], ["Ga", 0.3333, 0.1667, 0.4738], ["Ga", 0.5, 0.5, 0.4738], ["Ga", 0.6667, 0.8333, 0.4738], ["Ga", 0.5, 0.0, 0.4738], ["Ga", 0.6667, 0.3333, 0.4738], ["Ga", 0.8333, 0.6667, 0.4738], ["Ga", 0.8333, 0.1667, 0.4738], ["N", 0.1667, 0.6667, 0.4605], ["N", 0.3333, 1.0, 0.4605], ["N", 0.1667, 0.1667, 0.4605], ["N", 0.3333, 0.5, 0.4605], ["N", 0.5, 0.8333, 0.4605], ["N", 0.5, 0.3333, 0.4605], ["N", 0.6667, 0.6667, 0.4605], ["N", 0.8333, 1.0, 0.4605], ["N", 0.6667, 0.1667, 0.4605], ["N", 0.8333, 0.5, 0.4605], ["N", 0.0, 0.8333, 0.4605], ["N", 1.0, 0.3333, 0.4605], ["Ga", 0.1667, 0.6667, 0.42], ["Ga", 0.3333, 1.0, 0.42], ["Ga", 0.1667, 0.1667, 0.42], ["Ga", 0.3333, 0.5, 0.42], ["Ga", 0.5, 0.8333, 0.42], ["Ga", 0.5, 0.3333, 0.42], ["Ga", 0.6667, 0.6667, 0.42], ["Ga", 0.8333, 1.0, 0.42], ["Ga", 0.6667, 0.1667, 0.42], ["Ga", 0.8333, 0.5, 0.42], ["Ga", 0.0, 0.8333, 0.42], ["Ga", 1.0, 0.3333, 0.42], ["N", 0.0, 0.5, 0.4067], ["N", 0.1667, 0.8333, 0.4067], ["N", 0.0, 0.0, 0.4067], ["N", 0.1667, 0.3333, 0.4067], ["N", 0.3333, 0.6667, 0.4067], ["N", 0.3333, 0.1667, 0.4067], ["N", 0.5, 0.5, 0.4067], ["N", 0.6667, 0.8333, 0.4067], ["N", 0.5, 0.0, 0.4067], ["N", 0.6667, 0.3333, 0.4067], ["N", 0.8333, 0.6667, 0.4067], ["N", 0.8333, 0.1667, 0.4067], ["Ga", 0.0, 0.5, 0.3661], ["Ga", 0.1667, 0.8333, 0.3661], ["Ga", 0.0, 0.0, 0.3661], ["Ga", 0.1667, 0.3333, 0.3661], ["Ga", 0.3333, 0.6667, 0.3661], ["Ga", 0.3333, 0.1667, 0.3661], ["Ga", 0.5, 0.5, 0.3661], ["Ga", 0.6667, 0.8333, 0.3661], ["Ga", 0.5, 0.0, 0.3661], ["Ga", 0.6667, 0.3333, 0.3661], ["Ga", 0.8333, 0.6667, 0.3661], ["Ga", 0.8333, 0.1667, 0.3661], ["N", 0.1667, 0.6667, 0.3529], ["N", 0.3333, 1.0, 0.3529], ["N", 0.1667, 0.1667, 0.3529], ["N", 0.3333, 0.5, 0.3529], ["N", 0.5, 0.8333, 0.3529], ["N", 0.5, 0.3333, 0.3529], ["N", 0.6667, 0.6667, 0.3529], ["N", 0.8333, 1.0, 0.3529], ["N", 0.6667, 0.1667, 0.3529], ["N", 0.8333, 0.5, 0.3529], ["N", 0.0, 0.8333, 0.3529], ["N", 1.0, 0.3333, 0.3529], ["H", 0.3333, 1.0, 0.3317], ["H", 0.1667, 0.1667, 0.3317], ["H", 0.3333, 0.5, 0.3317], ["H", 0.5, 0.8333, 0.3317], ["H", 0.6667, 0.6667, 0.3317], ["H", 0.6667, 0.1667, 0.3317], ["H", 0.8333, 0.5, 0.3317], ["H", 0.0, 0.8333, 0.3317], ["H", 1.0, 0.3333, 0.3317], ["Ga", 0.0086, 0.5114, 0.0002], ["Ga", 0.1743, 0.8382, 0.9982], ["Ga", 0.0033, 0.994, 0.001], ["Ga", 0.1709, 0.3322, 0.999], ["Ga", 0.339, 0.6673, 0.9982], ["Ga", 0.3361, 0.1692, 0.9988], ["Ga", 0.5091, 0.4981, 0.999], ["Ga", 0.6722, 0.8297, 0.9986], ["Ga", 0.5056, 0.997, 0.0008], ["Ga", 0.6885, 0.329, 0.0012], ["Ga", 0.8388, 0.6629, 0.0009], ["Ga", 0.8368, 0.1651, 0.0076], ["N", 0.1779, 0.6733, 0.0134], ["N", 0.3403, 0.0042, 0.0128], ["N", 0.1686, 0.1665, 0.0133], ["N", 0.3387, 0.4988, 0.0118], ["N", 0.5056, 0.8297, 0.0128], ["N", 0.5124, 0.3307, 0.0117], ["N", 0.6714, 0.6654, 0.0134], ["N", 0.8364, 0.9974, 0.0136], ["N", 0.6692, 0.1595, 0.0158], ["N", 0.8417, 0.5003, 0.0152], ["N", 0.0058, 0.8297, 0.0139], ["N", 0.0044, 0.3362, 0.0124], ["Ga", 0.1691, 0.6688, 0.0535], ["Ga", 0.3335, 0.0005, 0.0532], ["Ga", 0.1673, 0.1669, 0.0536], ["Ga", 0.3346, 0.5007, 0.0529], ["Ga", 0.5004, 0.8322, 0.0533], ["Ga", 0.5014, 0.3329, 0.0529], ["Ga", 0.667, 0.6662, 0.0536], ["Ga", 0.8331, 0.9973, 0.0546], ["Ga", 0.665, 0.1658, 0.0556], ["Ga", 0.8344, 0.5005, 0.0546], ["Ga", 0.0013, 0.8322, 0.0538], ["Ga", 0.0026, 0.336, 0.0543], ["N", 0.0, 0.5, 0.0671], ["N", 0.1667, 0.8333, 0.0671], ["N", 0.0, 0.0, 0.0671], ["N", 0.1667, 0.3333, 0.0671], ["N", 0.3333, 0.6667, 0.0671], ["N", 0.3333, 0.1667, 0.0671], ["N", 0.5, 0.5, 0.0671], ["N", 0.6667, 0.8333, 0.0671], ["N", 0.5, 0.0, 0.0671], ["N", 0.6667, 0.3333, 0.0671], ["N", 0.8333, 0.6667, 0.0671], ["N", 0.8333, 0.1667, 0.0671], ["Ga", 0.0, 0.5, 0.1076], ["Ga", 0.1667, 0.8333, 0.1076], ["Ga", 0.0, 0.0, 0.1076], ["Ga", 0.1667, 0.3333, 0.1076], ["Ga", 0.3333, 0.6667, 0.1076], ["Ga", 0.3333, 0.1667, 0.1076], ["Ga", 0.5, 0.5, 0.1076], ["Ga", 0.6667, 0.8333, 0.1076], ["Ga", 0.5, 0.0, 0.1076], ["Ga", 0.6667, 0.3333, 0.1076], ["Ga", 0.8333, 0.6667, 0.1076], ["Ga", 0.8333, 0.1667, 0.1076], ["N", 0.1667, 0.6667, 0.1209], ["N", 0.3333, 1.0, 0.1209], ["N", 0.1667, 0.1667, 0.1209], ["N", 0.3333, 0.5, 0.1209], ["N", 0.5, 0.8333, 0.1209], ["N", 0.5, 0.3333, 0.1209], ["N", 0.6667, 0.6667, 0.1209], ["N", 0.8333, 1.0, 0.1209], ["N", 0.6667, 0.1667, 0.1209], ["N", 0.8333, 0.5, 0.1209], ["N", 0.0, 0.8333, 0.1209], ["N", 1.0, 0.3333, 0.1209], ["Ga", 0.1667, 0.6667, 0.1615], ["Ga", 0.3333, 1.0, 0.1615], ["Ga", 0.1667, 0.1667, 0.1615], ["Ga", 0.3333, 0.5, 0.1615], ["Ga", 0.5, 0.8333, 0.1615], ["Ga", 0.5, 0.3333, 0.1615], ["Ga", 0.6667, 0.6667, 0.1615], ["Ga", 0.8333, 1.0, 0.1615], ["Ga", 0.6667, 0.1667, 0.1615], ["Ga", 0.8333, 0.5, 0.1615], ["Ga", 0.0, 0.8333, 0.1615], ["Ga", 1.0, 0.3333, 0.1615], ["N", 0.0, 0.5, 0.1747], ["N", 0.1667, 0.8333, 0.1747], ["N", 0.0, 0.0, 0.1747], ["N", 0.1667, 0.3333, 0.1747], ["N", 0.3333, 0.6667, 0.1747], ["N", 0.3333, 0.1667, 0.1747], ["N", 0.5, 0.5, 0.1747], ["N", 0.6667, 0.8333, 0.1747], ["N", 0.5, 0.0, 0.1747], ["N", 0.6667, 0.3333, 0.1747], ["N", 0.8333, 0.6667, 0.1747], ["N", 0.8333, 0.1667, 0.1747], ["Ga", 0.0, 0.5, 0.2153], ["Ga", 0.1667, 0.8333, 0.2153], ["Ga", 0.0, 0.0, 0.2153], ["Ga", 0.1667, 0.3333, 0.2153], ["Ga", 0.3333, 0.6667, 0.2153], ["Ga", 0.3333, 0.1667, 0.2153], ["Ga", 0.5, 0.5, 0.2153], ["Ga", 0.6667, 0.8333, 0.2153], ["Ga", 0.5, 0.0, 0.2153], ["Ga", 0.6667, 0.3333, 0.2153], ["Ga", 0.8333, 0.6667, 0.2153], ["Ga", 0.8333, 0.1667, 0.2153], ["N", 0.1667, 0.6667, 0.2285], ["N", 0.3333, 1.0, 0.2285], ["N", 0.1667, 0.1667, 0.2285], ["N", 0.3333, 0.5, 0.2285], ["N", 0.5, 0.8333, 0.2285], ["N", 0.5, 0.3333, 0.2285], ["N", 0.6667, 0.6667, 0.2285], ["N", 0.8333, 1.0, 0.2285], ["N", 0.6667, 0.1667, 0.2285], ["N", 0.8333, 0.5, 0.2285], ["N", 0.0, 0.8333, 0.2285], ["N", 1.0, 0.3333, 0.2285], ["H", 0.3333, 1.0, 0.2497], ["H", 0.1667, 0.1667, 0.2497], ["H", 0.3333, 0.5, 0.2497], ["H", 0.5, 0.8333, 0.2497], ["H", 0.6667, 0.6667, 0.2497], ["H", 0.6667, 0.1667, 0.2497], ["H", 0.8333, 0.5, 0.2497], ["H", 0.0, 0.8333, 0.2497], ["H", 1.0, 0.3333, 0.2497], ["O", 0.1534, 0.3289, 0.9605], ["O", 0.6147, 0.3062, 0.8572], ["Y", 0.5531, 0.1975, 0.8168], ["Y", 0.1583, 0.6135, 0.7066], ["O", 0.5328, 0.1147, 0.7189], ["O", 0.8614, 0.5805, 0.8192], ["Y", 0.1854, 0.5544, 0.8023], ["Y", 0.6664, 0.5301, 0.7051], ["Y", 0.5485, 0.4306, 0.8824], ["Y", 0.8528, 0.4986, 0.6499], ["Y", 0.542, 0.8514, 0.9338], ["O", 0.4948, 0.6644, 0.9066], ["Y", 0.7482, 0.2661, 0.7031], ["O", 0.9651, 0.833, 0.7888], ["O", 0.3326, 0.3608, 0.8989], ["O", 0.9811, 0.9627, 0.9641], ["O", 0.7612, 0.3206, 0.9659], ["O", 0.5498, 0.2351, 0.9137], ["O", 0.3511, 0.6743, 0.9588], ["O", 0.3713, 0.8833, 0.9131], ["O", 0.7823, 0.9171, 0.8446], ["Y", 0.8288, 0.7807, 0.9363], ["O", 0.9223, 0.1174, 0.7853], ["O", 0.7774, 0.2654, 0.815], ["Y", 0.0822, 0.402, 0.6449], ["Y", 0.8305, 0.8909, 0.7628], ["Y", 0.1647, 0.8863, 0.7705], ["O", 0.2016, 0.8611, 0.9605], ["O", 0.1494, 0.3017, 0.7291], ["O", 0.7386, 0.0701, 0.6857], ["O", 0.6271, 0.8794, 0.7516], ["O", 0.9824, 0.9626, 0.6729], ["O", 0.3105, 0.1684, 0.9608], ["Y", 0.9619, 0.1261, 0.7043], ["Y", 0.1924, 0.6978, 0.9343], ["Y", 0.3049, 0.3863, 0.6968], ["O", 0.3691, 0.6998, 0.7258], ["O", 0.3134, 0.6748, 0.6205], ["O", 0.0622, 0.1926, 0.8597], ["Y", 0.996, 0.8214, 0.7047], ["Y", 0.5994, 0.1079, 0.8793], ["Y", 0.1613, 0.1415, 0.6444], ["O", 0.8634, 0.2092, 0.7312], ["O", 0.5309, 0.0067, 0.9633], ["O", 0.5665, 0.109, 0.7774], ["O", 0.6846, 0.824, 0.9607], ["O", 0.3335, 0.2341, 0.675], ["O", 0.0532, 0.7194, 0.7397], ["Y", 0.8533, 0.4229, 0.8463], ["Y", 0.4906, 0.8904, 0.7935], ["O", 0.8483, 0.1953, 0.6225], ["O", 0.6819, 0.8329, 0.6241], ["Y", 0.5043, 0.6474, 0.7498], ["O", 0.9563, 0.4396, 0.6815], ["O", 0.0039, 0.9929, 0.7341], ["O", 0.6084, 0.5974, 0.8496], ["O", 0.0022, 0.5133, 0.6195], ["Y", 0.8685, 0.588, 0.7698], ["Y", 0.9724, 0.3467, 0.9413], ["O", 0.8266, 0.6288, 0.9638], ["Y", 0.4922, 0.2431, 0.7508], ["O", 0.6669, 0.3732, 0.6769], ["O", 0.1405, 0.491, 0.9117], ["O", 0.6864, 0.3832, 0.6194], ["Y", 0.4621, 0.5049, 0.8108], ["Y", 0.5344, 0.9245, 0.7116], ["Y", 0.8075, 0.7419, 0.825], ["O", 0.0944, 0.2538, 0.6725], ["O", 0.2758, 0.1083, 0.765], ["O", 0.9469, 0.1626, 0.9236], ["O", 0.1865, 0.3262, 0.6188], ["Y", 0.1871, 0.4118, 0.871], ["Y", 0.462, 0.652, 0.648], ["Y", 0.6727, 0.0177, 0.6425], ["O", 0.5085, 0.52, 0.62], ["O", 0.7218, 0.5628, 0.9089], ["O", 0.9925, 0.0081, 0.6159], ["Y", 0.6645, 0.4254, 0.9437], ["O", 0.3444, 0.1746, 0.6194], ["O", 0.235, 0.3822, 0.7964], ["O", 0.9905, 0.4787, 0.7769], ["O", 0.9771, 0.9375, 0.9078], ["O", 0.5192, 0.5368, 0.6772], ["O", 0.8168, 0.2145, 0.8702], ["O", 0.4189, 0.6608, 0.7888], ["O", 0.4753, 0.4368, 0.7333], ["Y", 0.3534, 0.4907, 0.9349], ["O", 0.4825, 0.8483, 0.6681], ["O", 0.7337, 0.396, 0.7426], ["O", 0.1129, 0.8284, 0.6213], ["O", 0.6721, 0.6783, 0.7891], ["O", 0.0443, 0.5428, 0.9632], ["Y", 0.8208, 0.2605, 0.7696], ["O", 0.51, 0.3426, 0.7953], ["Y", 0.3964, 0.0528, 0.9398], ["Y", 0.1099, 0.1189, 0.9361], ["Y", 0.5455, 0.7547, 0.8651], ["O", 0.2572, 0.5427, 0.6739], ["O", 0.7818, 0.7091, 0.7331], ["Y", 0.2928, 0.8371, 0.6443], ["Y", 0.914, 0.174, 0.829], ["O", 0.5113, 0.4812, 0.9609], ["O", 0.1696, 0.786, 0.6843], ["O", 0.5214, 0.9916, 0.8373], ["O", 0.8465, 0.6697, 0.6726], ["O", 0.0505, 0.4304, 0.8385], ["O", 0.3526, 0.5807, 0.8453], ["Y", 0.146, 0.2103, 0.7668], ["Y", 0.5025, 0.347, 0.6449], ["O", 0.6505, 0.9472, 0.895], ["Y", 0.8811, 0.8273, 0.6391], ["Y", 0.8814, 0.0438, 0.8855], ["O", 0.2695, 0.8002, 0.7939], ["O", 0.4883, 0.9972, 0.6211]]}, "structure_after_r2scan": {"lattice_angstrom": [[9.567, 5.524, 0.0], [-9.567, 5.524, 0.0], [0.0, 0.0, 48.257]], "sites_fractional": [["Ga", 0.0019, 0.505, 0.582], ["Ga", 0.1551, 0.834, 0.5833], ["Ga", 0.9973, 0.0065, 0.5789], ["Ga", 0.1692, 0.3342, 0.5815], ["Ga", 0.3276, 0.6697, 0.5819], ["Ga", 0.3322, 0.1678, 0.5819], ["Ga", 0.4954, 0.5012, 0.5823], ["Ga", 0.6662, 0.8374, 0.5833], ["Ga", 0.4935, 0.0025, 0.5828], ["Ga", 0.6657, 0.3392, 0.5827], ["Ga", 0.8311, 0.6658, 0.5722], ["Ga", 0.8356, 0.176, 0.5843], ["N", 0.1634, 0.6724, 0.5681], ["N", 0.3263, 0.9978, 0.5687], ["N", 0.1673, 0.1686, 0.5671], ["N", 0.3321, 0.5049, 0.5682], ["N", 0.4999, 0.8361, 0.5694], ["N", 0.4991, 0.337, 0.5682], ["N", 0.6645, 0.6704, 0.5686], ["N", 0.8274, 0.0049, 0.5686], ["N", 0.6645, 0.1706, 0.5698], ["N", 0.8339, 0.5002, 0.5671], ["N", 0.9953, 0.8366, 0.5666], ["N", 0.0015, 0.3373, 0.5688], ["Ga", 0.1664, 0.6675, 0.5281], ["Ga", 0.3327, 0.9997, 0.5284], ["Ga", 0.168, 0.1679, 0.5274], ["Ga", 0.3326, 0.5005, 0.5281], ["Ga", 0.4998, 0.8339, 0.5286], ["Ga", 0.4998, 0.3335, 0.5282], ["Ga", 0.6635, 0.6673, 0.5271], ["Ga", 0.8315, 0.0011, 0.5282], ["Ga", 0.6665, 0.1668, 0.5289], ["Ga", 0.8335, 0.4971, 0.5267], ["Ga", 0.0025, 0.8359, 0.5263], ["Ga", 0.0001, 0.3332, 0.5284], ["N", 0.0, 0.5, 0.5143], ["N", 0.1667, 0.8333, 0.5143], ["N", 0.0, 0.0, 0.5143], ["N", 0.1667, 0.3333, 0.5143], ["N", 0.3333, 0.6667, 0.5143], ["N", 0.3333, 0.1667, 0.5143], ["N", 0.5, 0.5, 0.5143], ["N", 0.6667, 0.8333, 0.5143], ["N", 0.5, 0.0, 0.5143], ["N", 0.6667, 0.3333, 0.5143], ["N", 0.8333, 0.6667, 0.5143], ["N", 0.8333, 0.1667, 0.5143], ["Ga", 0.0, 0.5, 0.4738], ["Ga", 0.1667, 0.8333, 0.4738], ["Ga", 0.0, 0.0, 0.4738], ["Ga", 0.1667, 0.3333, 0.4738], ["Ga", 0.3333, 0.6667, 0.4738], ["Ga", 0.3333, 0.1667, 0.4738], ["Ga", 0.5, 0.5, 0.4738], ["Ga", 0.6667, 0.8333, 0.4738], ["Ga", 0.5, 0.0, 0.4738], ["Ga", 0.6667, 0.3333, 0.4738], ["Ga", 0.8333, 0.6667, 0.4738], ["Ga", 0.8333, 0.1667, 0.4738], ["N", 0.1667, 0.6667, 0.4605], ["N", 0.3333, 1.0, 0.4605], ["N", 0.1667, 0.1667, 0.4605], ["N", 0.3333, 0.5, 0.4605], ["N", 0.5, 0.8333, 0.4605], ["N", 0.5, 0.3333, 0.4605], ["N", 0.6667, 0.6667, 0.4605], ["N", 0.8333, 1.0, 0.4605], ["N", 0.6667, 0.1667, 0.4605], ["N", 0.8333, 0.5, 0.4605], ["N", 0.0, 0.8333, 0.4605], ["N", 1.0, 0.3333, 0.4605], ["Ga", 0.1667, 0.6667, 0.42], ["Ga", 0.3333, 1.0, 0.42], ["Ga", 0.1667, 0.1667, 0.42], ["Ga", 0.3333, 0.5, 0.42], ["Ga", 0.5, 0.8333, 0.42], ["Ga", 0.5, 0.3333, 0.42], ["Ga", 0.6667, 0.6667, 0.42], ["Ga", 0.8333, 1.0, 0.42], ["Ga", 0.6667, 0.1667, 0.42], ["Ga", 0.8333, 0.5, 0.42], ["Ga", 0.0, 0.8333, 0.42], ["Ga", 1.0, 0.3333, 0.42], ["N", 0.0, 0.5, 0.4067], ["N", 0.1667, 0.8333, 0.4067], ["N", 0.0, 0.0, 0.4067], ["N", 0.1667, 0.3333, 0.4067], ["N", 0.3333, 0.6667, 0.4067], ["N", 0.3333, 0.1667, 0.4067], ["N", 0.5, 0.5, 0.4067], ["N", 0.6667, 0.8333, 0.4067], ["N", 0.5, 0.0, 0.4067], ["N", 0.6667, 0.3333, 0.4067], ["N", 0.8333, 0.6667, 0.4067], ["N", 0.8333, 0.1667, 0.4067], ["Ga", 0.0, 0.5, 0.3661], ["Ga", 0.1667, 0.8333, 0.3661], ["Ga", 0.0, 0.0, 0.3661], ["Ga", 0.1667, 0.3333, 0.3661], ["Ga", 0.3333, 0.6667, 0.3661], ["Ga", 0.3333, 0.1667, 0.3661], ["Ga", 0.5, 0.5, 0.3661], ["Ga", 0.6667, 0.8333, 0.3661], ["Ga", 0.5, 0.0, 0.3661], ["Ga", 0.6667, 0.3333, 0.3661], ["Ga", 0.8333, 0.6667, 0.3661], ["Ga", 0.8333, 0.1667, 0.3661], ["N", 0.1667, 0.6667, 0.3529], ["N", 0.3333, 1.0, 0.3529], ["N", 0.1667, 0.1667, 0.3529], ["N", 0.3333, 0.5, 0.3529], ["N", 0.5, 0.8333, 0.3529], ["N", 0.5, 0.3333, 0.3529], ["N", 0.6667, 0.6667, 0.3529], ["N", 0.8333, 1.0, 0.3529], ["N", 0.6667, 0.1667, 0.3529], ["N", 0.8333, 0.5, 0.3529], ["N", 0.0, 0.8333, 0.3529], ["N", 1.0, 0.3333, 0.3529], ["H", 0.3333, 1.0, 0.3317], ["H", 0.1667, 0.1667, 0.3317], ["H", 0.3333, 0.5, 0.3317], ["H", 0.5, 0.8333, 0.3317], ["H", 0.6667, 0.6667, 0.3317], ["H", 0.6667, 0.1667, 0.3317], ["H", 0.8333, 0.5, 0.3317], ["H", 0.0, 0.8333, 0.3317], ["H", 1.0, 0.3333, 0.3317], ["Ga", 0.0055, 0.5095, 1.0], ["Ga", 0.1706, 0.8362, 0.9981], ["Ga", 0.0001, 0.9923, 0.0002], ["Ga", 0.1657, 0.3292, 0.9988], ["Ga", 0.3351, 0.6656, 0.9982], ["Ga", 0.3318, 0.1676, 0.9985], ["Ga", 0.5046, 0.4969, 0.9987], ["Ga", 0.6687, 0.8281, 0.9986], ["Ga", 0.5025, 0.9956, 0.0005], ["Ga", 0.6848, 0.3271, 0.0008], ["Ga", 0.8346, 0.6601, 0.0006], ["Ga", 0.8335, 0.163, 0.0075], ["N", 0.1747, 0.6718, 0.0132], ["N", 0.3371, 0.0027, 0.0125], ["N", 0.165, 0.1645, 0.0131], ["N", 0.3344, 0.4967, 0.0116], ["N", 0.5024, 0.8283, 0.0127], ["N", 0.5091, 0.3297, 0.0113], ["N", 0.668, 0.6637, 0.0132], ["N", 0.8337, 0.9956, 0.0135], ["N", 0.6662, 0.1581, 0.0156], ["N", 0.8385, 0.4982, 0.0149], ["N", 0.0022, 0.8279, 0.0134], ["N", 0.001, 0.3347, 0.0126], ["Ga", 0.1687, 0.6687, 0.0533], ["Ga", 0.3332, 0.0003, 0.053], ["Ga", 0.1668, 0.1665, 0.0534], ["Ga", 0.334, 0.5004, 0.0528], ["Ga", 0.5001, 0.8321, 0.0532], ["Ga", 0.5011, 0.3327, 0.0527], ["Ga", 0.6667, 0.666, 0.0534], ["Ga", 0.8331, 0.9971, 0.0544], ["Ga", 0.6646, 0.1657, 0.0554], ["Ga", 0.8342, 0.5004, 0.0544], ["Ga", 0.0008, 0.832, 0.0535], ["Ga", 0.0022, 0.3359, 0.0542], ["N", 0.0, 0.5, 0.0671], ["N", 0.1667, 0.8333, 0.0671], ["N", 0.0, 0.0, 0.0671], ["N", 0.1667, 0.3333, 0.0671], ["N", 0.3333, 0.6667, 0.0671], ["N", 0.3333, 0.1667, 0.0671], ["N", 0.5, 0.5, 0.0671], ["N", 0.6667, 0.8333, 0.0671], ["N", 0.5, 0.0, 0.0671], ["N", 0.6667, 0.3333, 0.0671], ["N", 0.8333, 0.6667, 0.0671], ["N", 0.8333, 0.1667, 0.0671], ["Ga", 0.0, 0.5, 0.1076], ["Ga", 0.1667, 0.8333, 0.1076], ["Ga", 0.0, 0.0, 0.1076], ["Ga", 0.1667, 0.3333, 0.1076], ["Ga", 0.3333, 0.6667, 0.1076], ["Ga", 0.3333, 0.1667, 0.1076], ["Ga", 0.5, 0.5, 0.1076], ["Ga", 0.6667, 0.8333, 0.1076], ["Ga", 0.5, 0.0, 0.1076], ["Ga", 0.6667, 0.3333, 0.1076], ["Ga", 0.8333, 0.6667, 0.1076], ["Ga", 0.8333, 0.1667, 0.1076], ["N", 0.1667, 0.6667, 0.1209], ["N", 0.3333, 1.0, 0.1209], ["N", 0.1667, 0.1667, 0.1209], ["N", 0.3333, 0.5, 0.1209], ["N", 0.5, 0.8333, 0.1209], ["N", 0.5, 0.3333, 0.1209], ["N", 0.6667, 0.6667, 0.1209], ["N", 0.8333, 1.0, 0.1209], ["N", 0.6667, 0.1667, 0.1209], ["N", 0.8333, 0.5, 0.1209], ["N", 0.0, 0.8333, 0.1209], ["N", 1.0, 0.3333, 0.1209], ["Ga", 0.1667, 0.6667, 0.1615], ["Ga", 0.3333, 1.0, 0.1615], ["Ga", 0.1667, 0.1667, 0.1615], ["Ga", 0.3333, 0.5, 0.1615], ["Ga", 0.5, 0.8333, 0.1615], ["Ga", 0.5, 0.3333, 0.1615], ["Ga", 0.6667, 0.6667, 0.1615], ["Ga", 0.8333, 1.0, 0.1615], ["Ga", 0.6667, 0.1667, 0.1615], ["Ga", 0.8333, 0.5, 0.1615], ["Ga", 0.0, 0.8333, 0.1615], ["Ga", 1.0, 0.3333, 0.1615], ["N", 0.0, 0.5, 0.1747], ["N", 0.1667, 0.8333, 0.1747], ["N", 0.0, 0.0, 0.1747], ["N", 0.1667, 0.3333, 0.1747], ["N", 0.3333, 0.6667, 0.1747], ["N", 0.3333, 0.1667, 0.1747], ["N", 0.5, 0.5, 0.1747], ["N", 0.6667, 0.8333, 0.1747], ["N", 0.5, 0.0, 0.1747], ["N", 0.6667, 0.3333, 0.1747], ["N", 0.8333, 0.6667, 0.1747], ["N", 0.8333, 0.1667, 0.1747], ["Ga", 0.0, 0.5, 0.2153], ["Ga", 0.1667, 0.8333, 0.2153], ["Ga", 0.0, 0.0, 0.2153], ["Ga", 0.1667, 0.3333, 0.2153], ["Ga", 0.3333, 0.6667, 0.2153], ["Ga", 0.3333, 0.1667, 0.2153], ["Ga", 0.5, 0.5, 0.2153], ["Ga", 0.6667, 0.8333, 0.2153], ["Ga", 0.5, 0.0, 0.2153], ["Ga", 0.6667, 0.3333, 0.2153], ["Ga", 0.8333, 0.6667, 0.2153], ["Ga", 0.8333, 0.1667, 0.2153], ["N", 0.1667, 0.6667, 0.2285], ["N", 0.3333, 1.0, 0.2285], ["N", 0.1667, 0.1667, 0.2285], ["N", 0.3333, 0.5, 0.2285], ["N", 0.5, 0.8333, 0.2285], ["N", 0.5, 0.3333, 0.2285], ["N", 0.6667, 0.6667, 0.2285], ["N", 0.8333, 1.0, 0.2285], ["N", 0.6667, 0.1667, 0.2285], ["N", 0.8333, 0.5, 0.2285], ["N", 0.0, 0.8333, 0.2285], ["N", 1.0, 0.3333, 0.2285], ["H", 0.3333, 1.0, 0.2497], ["H", 0.1667, 0.1667, 0.2497], ["H", 0.3333, 0.5, 0.2497], ["H", 0.5, 0.8333, 0.2497], ["H", 0.6667, 0.6667, 0.2497], ["H", 0.6667, 0.1667, 0.2497], ["H", 0.8333, 0.5, 0.2497], ["H", 0.0, 0.8333, 0.2497], ["H", 1.0, 0.3333, 0.2497], ["O", 0.1407, 0.3208, 0.9605], ["O", 0.5922, 0.2893, 0.8569], ["Y", 0.5283, 0.1841, 0.8162], ["Y", 0.1438, 0.6057, 0.7064], ["O", 0.5186, 0.1056, 0.7184], ["O", 0.838, 0.562, 0.8181], ["Y", 0.164, 0.5391, 0.8026], ["Y", 0.6534, 0.5224, 0.7054], ["Y", 0.5294, 0.4127, 0.8829], ["Y", 0.8472, 0.4988, 0.6503], ["Y", 0.531, 0.8439, 0.9337], ["O", 0.4763, 0.6536, 0.9071], ["Y", 0.7348, 0.2587, 0.7032], ["O", 0.9455, 0.8163, 0.7887], ["O", 0.3107, 0.3448, 0.8998], ["O", 0.9756, 0.9623, 0.9633], ["O", 0.7502, 0.316, 0.965], ["O", 0.5341, 0.2307, 0.9134], ["O", 0.3421, 0.6694, 0.9588], ["O", 0.3641, 0.8813, 0.9124], ["O", 0.7625, 0.9005, 0.8447], ["Y", 0.8208, 0.7781, 0.9366], ["O", 0.8997, 0.1029, 0.7852], ["O", 0.7536, 0.2494, 0.8146], ["Y", 0.0672, 0.3907, 0.6451], ["Y", 0.8121, 0.8776, 0.7631], ["Y", 0.1481, 0.8761, 0.7712], ["O", 0.1949, 0.855, 0.9603], ["O", 0.137, 0.2933, 0.7292], ["O", 0.7265, 0.0634, 0.6856], ["O", 0.6104, 0.8665, 0.7512], ["O", 0.9717, 0.9586, 0.6738], ["O", 0.3034, 0.165, 0.9606], ["Y", 0.9493, 0.1194, 0.7044], ["Y", 0.1838, 0.6917, 0.9339], ["Y", 0.2934, 0.3829, 0.6969], ["O", 0.3544, 0.6897, 0.725], ["O", 0.3103, 0.6747, 0.6197], ["O", 0.0428, 0.1791, 0.8589], ["Y", 0.9845, 0.8148, 0.7054], ["Y", 0.5772, 0.0902, 0.8787], ["Y", 0.1543, 0.1371, 0.6447], ["O", 0.8468, 0.1984, 0.7313], ["O", 0.5242, 0.0027, 0.9629], ["O", 0.5409, 0.0922, 0.7772], ["O", 0.6767, 0.8214, 0.9606], ["O", 0.3271, 0.235, 0.675], ["O", 0.0442, 0.711, 0.7397], ["Y", 0.8299, 0.4064, 0.8458], ["Y", 0.4694, 0.8769, 0.7942], ["O", 0.8408, 0.1888, 0.6225], ["O", 0.6737, 0.8323, 0.6237], ["Y", 0.4835, 0.6358, 0.7502], ["O", 0.9444, 0.4317, 0.6817], ["O", 0.9871, 0.9848, 0.7347], ["O", 0.5894, 0.5801, 0.8497], ["O", 0.9954, 0.509, 0.6197], ["Y", 0.8559, 0.5758, 0.7692], ["Y", 0.9594, 0.3397, 0.9413], ["O", 0.8167, 0.6239, 0.9635], ["Y", 0.4731, 0.2324, 0.7504], ["O", 0.6591, 0.3706, 0.6767], ["O", 0.1264, 0.4853, 0.9117], ["O", 0.6822, 0.3874, 0.6193], ["Y", 0.441, 0.4919, 0.811], ["Y", 0.5233, 0.9165, 0.7116], ["Y", 0.7867, 0.7251, 0.8246], ["O", 0.0851, 0.2474, 0.6728], ["O", 0.2569, 0.0969, 0.7648], ["O", 0.9446, 0.1642, 0.9215], ["O", 0.1765, 0.3201, 0.619], ["Y", 0.1651, 0.3971, 0.8714], ["Y", 0.4506, 0.6469, 0.6482], ["Y", 0.6615, 0.0137, 0.6425], ["O", 0.5008, 0.519, 0.6197], ["O", 0.7054, 0.5529, 0.9086], ["O", 0.9876, 0.998, 0.6161], ["Y", 0.651, 0.4203, 0.9437], ["O", 0.3388, 0.1744, 0.6194], ["O", 0.214, 0.3675, 0.7968], ["O", 0.9726, 0.4622, 0.7765], ["O", 0.9665, 0.9313, 0.9073], ["O", 0.5089, 0.5333, 0.6774], ["O", 0.7953, 0.1984, 0.8693], ["O", 0.3941, 0.6461, 0.7888], ["O", 0.462, 0.4299, 0.733], ["Y", 0.3381, 0.4822, 0.935], ["O", 0.474, 0.8428, 0.6681], ["O", 0.7165, 0.3832, 0.7423], ["O", 0.1102, 0.8226, 0.6205], ["O", 0.6487, 0.6694, 0.7894], ["O", 0.0375, 0.5373, 0.9629], ["Y", 0.7987, 0.2448, 0.7694], ["O", 0.4895, 0.3312, 0.7945], ["Y", 0.3872, 0.0474, 0.9399], ["Y", 0.104, 0.1176, 0.9344], ["Y", 0.5295, 0.7371, 0.8656], ["O", 0.2443, 0.537, 0.6731], ["O", 0.7762, 0.6981, 0.7336], ["Y", 0.2827, 0.8294, 0.6443], ["Y", 0.8924, 0.1604, 0.8287], ["O", 0.5, 0.4788, 0.9607], ["O", 0.1542, 0.7762, 0.6838], ["O", 0.5003, 0.9812, 0.837], ["O", 0.8359, 0.6665, 0.6731], ["O", 0.0293, 0.417, 0.8389], ["O", 0.3342, 0.5639, 0.8461], ["Y", 0.1248, 0.1971, 0.7668], ["Y", 0.496, 0.3478, 0.6449], ["O", 0.6362, 0.9341, 0.8946], ["Y", 0.8664, 0.8244, 0.6404], ["Y", 0.8657, 0.0324, 0.885], ["O", 0.2485, 0.7863, 0.7944], ["O", 0.4793, 0.9922, 0.6208]]}, "definitions": "The barrier for holes is the channel's valence edge less the insulator's, and that for electrons is the insulator's conduction edge less the channel's. By our own rule, the glass's valence edge passes over one filled level for every 20 anions, which in oxides usually puts it 0.2 to 0.7 eV under the highest, and with nitrogen can put it further. Its conduction edge passes over up to as many empty levels that are spread over fewer than ten atoms.", "notes_on_the_results": {"known_limit": "Against 12 measured cases on GaN and SiC, ten of this method's conduction edges were within about 0.8 eV, as often high as low. MgO's was about 3 eV too low, and that of an oxide of Al and Ti 1.5 eV too high. So a change in the barrier for electrons between insulators was no better than predicting none. "}, "run_times": ["r²SCAN and HSE06 on the channel's crystal (4 atoms): 11 s on 16 vCPUs (Intel Xeon).", "melt, quench and vibrations of the glass with PET-MAD, 6 runs (100 atoms): 794 to 1,457 s each on 4 vCPUs (AMD EPYC, Intel Xeon).", "r²SCAN relaxation of the glass in the DFT code, 6 runs (100 atoms): 71 to 793 s each on 16 vCPUs (AMD EPYC, Intel Xeon).", "levels of the glass in the DFT code, once with HSE06 and twice with dielectric-dependent PBE0, 6 runs (100 atoms): 268 to 374 s each on 16 vCPUs (AMD EPYC, Intel Xeon).", "melt and quench of the insulator on the channel with PET-MAD, 10 runs (282 atoms): 665 to 1,709 s each on 16 vCPUs (AMD EPYC, Intel Xeon).", "r²SCAN relaxation of the stack in the DFT code, 10 runs (372 atoms): 448 to 939 s each on 16 vCPUs (AMD EPYC, Intel Xeon)."]}